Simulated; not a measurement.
{"material": "amorphous Hf₀.₈Y₀.₂O₁.₃₈N₀.₃₅ on GaN", "family": "amorphous insulators on GaN and silicon carbide", "design": {"channel": "GaN", "host": "Hf", "guest": "Y", "share": 0.2, "nitrogen": 0.2}, "what": "one periodic stack of amorphous Hf₀.₈Y₀.₂O₁.₃₈N₀.₃₅ and GaN(0001), with two interfaces", "formula": "Ga120Hf32Y8H18N136O61", "method": "Quenched from the melt with the learned potential PET-MAD, and partly relaxed in r²SCAN with the channel's inner planes held. The barriers use this stack's line-up, HSE06 edges for the channel, and dielectric-dependent PBE0 edges for the vibrating glass. The channel is two mirrored halves, whose backs are capped with hydrogen and face each other across a gap.", "check_against_measurements": {"summary": "Barriers for holes were compared with 18 photoemission values from three groups, mostly of simple oxides on GaN. A change of insulator within one group's values was 0.63 eV off, against 1.03 eV for predicting no change, but among the metal oxides alone it was hardly better than predicting no change. Barriers for electrons failed the same check (1.6 eV off, no better than no change), and oxynitrides, the interface's own dipole and the other properties are unchecked.", "properties": {"barrier for holes": {"bar": "missed, with an error in a change of 0.63 eV, where 0.5 was allowed and predicting no change gives 1.03", "least_change_taken_as_resolved": "0.65 eV"}}, "failed": {"barrier for electrons": "an error in a change of 1.63 eV, against a bar of 0.50 and 1.60 for predicting no change"}}, "known_limit": "Against 12 measured cases on GaN and SiC, ten of this method's conduction edges were within about 0.8 eV, as often high as low. MgO's was about 3 eV too low, and that of an oxide of Al and Ti 1.5 eV too high. So a change in the barrier for electrons between insulators was no better than predicting none.", "caveats": ["By our own rule, a cell is partly crystallised if its cations' strongest Bragg peak is over half a perfect crystal's. Glassy ones have 0.15 to 0.4 of it, and some lie between.", "The hybrid's gaps of these glasses can miss those of real films by about 2 eV either way. Silica's is 9.9 eV against a measured 8.9 (Afanas'ev and Stesmans, 2000), and MgO's barriers on GaN are 2.3 eV for holes and 0.1 for electrons, against a measured 1.2 and 2.8 (Supardan and colleagues, 2019)."], "against_photoemission": "This very pair wasn't compared. In the check's HfO₂ on GaN, the barrier for holes is 0.31 eV above the median of 2 series of measurements (whose values span 1.3 eV). Nitrogen moves the valence edge, and this design may miss by another amount.", "quench_ps": 13.8, "partly_crystallised": false, "strongest_bragg_peak_of_the_cations": 0.248, "barriers_ev": {"electrons": 1.573, "holes": 0.034}, "r2scan_gap_at_one_k_point_ev": 1.894, "largest_force_left_ev_angstrom": 0.107, "structure_from_learned_potential": {"lattice_angstrom": [[9.567, 5.524, 0.0], [-9.567, 5.524, 0.0], [0.0, 0.0, 45.815]], "sites_fractional": [["Ga", 0.9977, 0.5016, 0.6115], ["Ga", 0.164, 0.8338, 0.6133], ["Ga", 0.9987, 0.0017, 0.6092], ["Ga", 0.1675, 0.3356, 0.6114], ["Ga", 0.33, 0.6672, 0.6129], ["Ga", 0.3318, 0.1703, 0.6111], ["Ga", 0.4963, 0.5014, 0.6138], ["Ga", 0.66, 0.8367, 0.6128], ["Ga", 0.4991, 0.0008, 0.6144], ["Ga", 0.6648, 0.3364, 0.6107], ["Ga", 0.8288, 0.6685, 0.612], ["Ga", 0.8275, 0.1642, 0.6125], ["N", 0.1631, 0.6671, 0.5983], ["N", 0.3322, 0.002, 0.5991], ["N", 0.1654, 0.1691, 0.5977], ["N", 0.3308, 0.502, 0.5984], ["N", 0.4959, 0.835, 0.5984], ["N", 0.4966, 0.3366, 0.5977], ["N", 0.6619, 0.6691, 0.5994], ["N", 0.83, 0.0008, 0.5981], ["N", 0.6646, 0.1666, 0.5984], ["N", 0.8328, 0.5039, 0.5984], ["N", 0.9977, 0.8332, 0.5978], ["N", 0.9969, 0.3323, 0.5995], ["Ga", 0.1667, 0.667, 0.5558], ["Ga", 0.3336, 1.0, 0.5562], ["Ga", 0.1671, 0.1673, 0.555], ["Ga", 0.3337, 0.5009, 0.5559], ["Ga", 0.4994, 0.8337, 0.556], ["Ga", 0.4994, 0.3341, 0.5555], ["Ga", 0.6656, 0.6668, 0.5562], ["Ga", 0.8323, 0.9999, 0.5554], ["Ga", 0.6659, 0.1659, 0.5558], ["Ga", 0.8335, 0.5008, 0.5555], ["Ga", 0.0001, 0.8326, 0.5554], ["Ga", 0.9994, 0.333, 0.5559], ["N", 0.0, 0.5, 0.5418], ["N", 0.1667, 0.8333, 0.5418], ["N", 0.0, 0.0, 0.5418], ["N", 0.1667, 0.3333, 0.5418], ["N", 0.3333, 0.6667, 0.5418], ["N", 0.3333, 0.1667, 0.5418], ["N", 0.5, 0.5, 0.5418], ["N", 0.6667, 0.8333, 0.5418], ["N", 0.5, 0.0, 0.5418], ["N", 0.6667, 0.3333, 0.5418], ["N", 0.8333, 0.6667, 0.5418], ["N", 0.8333, 0.1667, 0.5418], ["Ga", 0.0, 0.5, 0.499], ["Ga", 0.1667, 0.8333, 0.499], ["Ga", 0.0, 0.0, 0.499], ["Ga", 0.1667, 0.3333, 0.499], ["Ga", 0.3333, 0.6667, 0.499], ["Ga", 0.3333, 0.1667, 0.499], ["Ga", 0.5, 0.5, 0.499], ["Ga", 0.6667, 0.8333, 0.499], ["Ga", 0.5, 0.0, 0.499], ["Ga", 0.6667, 0.3333, 0.499], ["Ga", 0.8333, 0.6667, 0.499], ["Ga", 0.8333, 0.1667, 0.499], ["N", 0.1667, 0.6667, 0.4851], ["N", 0.3333, 1.0, 0.4851], ["N", 0.1667, 0.1667, 0.4851], ["N", 0.3333, 0.5, 0.4851], ["N", 0.5, 0.8333, 0.4851], ["N", 0.5, 0.3333, 0.4851], ["N", 0.6667, 0.6667, 0.4851], ["N", 0.8333, 1.0, 0.4851], ["N", 0.6667, 0.1667, 0.4851], ["N", 0.8333, 0.5, 0.4851], ["N", 0.0, 0.8333, 0.4851], ["N", 1.0, 0.3333, 0.4851], ["Ga", 0.1667, 0.6667, 0.4424], ["Ga", 0.3333, 1.0, 0.4424], ["Ga", 0.1667, 0.1667, 0.4424], ["Ga", 0.3333, 0.5, 0.4424], ["Ga", 0.5, 0.8333, 0.4424], ["Ga", 0.5, 0.3333, 0.4424], ["Ga", 0.6667, 0.6667, 0.4424], ["Ga", 0.8333, 1.0, 0.4424], ["Ga", 0.6667, 0.1667, 0.4424], ["Ga", 0.8333, 0.5, 0.4424], ["Ga", 0.0, 0.8333, 0.4424], ["Ga", 1.0, 0.3333, 0.4424], ["N", 0.0, 0.5, 0.4284], ["N", 0.1667, 0.8333, 0.4284], ["N", 0.0, 0.0, 0.4284], ["N", 0.1667, 0.3333, 0.4284], ["N", 0.3333, 0.6667, 0.4284], ["N", 0.3333, 0.1667, 0.4284], ["N", 0.5, 0.5, 0.4284], ["N", 0.6667, 0.8333, 0.4284], ["N", 0.5, 0.0, 0.4284], ["N", 0.6667, 0.3333, 0.4284], ["N", 0.8333, 0.6667, 0.4284], ["N", 0.8333, 0.1667, 0.4284], ["Ga", 0.0, 0.5, 0.3857], ["Ga", 0.1667, 0.8333, 0.3857], ["Ga", 0.0, 0.0, 0.3857], ["Ga", 0.1667, 0.3333, 0.3857], ["Ga", 0.3333, 0.6667, 0.3857], ["Ga", 0.3333, 0.1667, 0.3857], ["Ga", 0.5, 0.5, 0.3857], ["Ga", 0.6667, 0.8333, 0.3857], ["Ga", 0.5, 0.0, 0.3857], ["Ga", 0.6667, 0.3333, 0.3857], ["Ga", 0.8333, 0.6667, 0.3857], ["Ga", 0.8333, 0.1667, 0.3857], ["N", 0.1667, 0.6667, 0.3717], ["N", 0.3333, 1.0, 0.3717], ["N", 0.1667, 0.1667, 0.3717], ["N", 0.3333, 0.5, 0.3717], ["N", 0.5, 0.8333, 0.3717], ["N", 0.5, 0.3333, 0.3717], ["N", 0.6667, 0.6667, 0.3717], ["N", 0.8333, 1.0, 0.3717], ["N", 0.6667, 0.1667, 0.3717], ["N", 0.8333, 0.5, 0.3717], ["N", 0.0, 0.8333, 0.3717], ["N", 1.0, 0.3333, 0.3717], ["H", 0.3333, 1.0, 0.3494], ["H", 0.1667, 0.1667, 0.3494], ["H", 0.3333, 0.5, 0.3494], ["H", 0.5, 0.8333, 0.3494], ["H", 0.6667, 0.6667, 0.3494], ["H", 0.6667, 0.1667, 0.3494], ["H", 0.8333, 0.5, 0.3494], ["H", 0.0, 0.8333, 0.3494], ["H", 1.0, 0.3333, 0.3494], ["Ga", 0.0009, 0.4984, 0.0007], ["Ga", 0.164, 0.8305, 0.0014], ["Ga", 0.9984, 0.0004, 0.9996], ["Ga", 0.1651, 0.3286, 0.9977], ["Ga", 0.3316, 0.6635, 0.0017], ["Ga", 0.333, 0.1646, 0.9984], ["Ga", 0.4997, 0.4944, 0.9993], ["Ga", 0.6698, 0.831, 0.0026], ["Ga", 0.493, 0.9926, 0.001], ["Ga", 0.6644, 0.3296, 0.0002], ["Ga", 0.8299, 0.6625, 0.0001], ["Ga", 0.8301, 0.1634, 0.0015], ["N", 0.1661, 0.6649, 0.015], ["N", 0.3299, 0.9982, 0.0141], ["N", 0.1661, 0.1651, 0.0127], ["N", 0.3301, 0.4933, 0.0133], ["N", 0.5004, 0.8305, 0.0144], ["N", 0.4983, 0.3281, 0.014], ["N", 0.6644, 0.661, 0.015], ["N", 0.8339, 0.0001, 0.0149], ["N", 0.6626, 0.1622, 0.0138], ["N", 0.832, 0.4958, 0.0138], ["N", 0.9963, 0.8326, 0.0137], ["N", 0.0003, 0.3303, 0.013], ["Ga", 0.1667, 0.6666, 0.0573], ["Ga", 0.3329, 0.0005, 0.0567], ["Ga", 0.1669, 0.1668, 0.056], ["Ga", 0.3329, 0.4983, 0.0563], ["Ga", 0.5001, 0.8332, 0.0571], ["Ga", 0.4996, 0.3326, 0.0565], ["Ga", 0.6663, 0.6652, 0.0571], ["Ga", 0.834, 0.0001, 0.0573], ["Ga", 0.6661, 0.1664, 0.0568], ["Ga", 0.8331, 0.4995, 0.0567], ["Ga", 0.9993, 0.8335, 0.0566], ["Ga", 0.001, 0.3333, 0.0564], ["N", 0.0, 0.5, 0.0707], ["N", 0.1667, 0.8333, 0.0707], ["N", 0.0, 0.0, 0.0707], ["N", 0.1667, 0.3333, 0.0707], ["N", 0.3333, 0.6667, 0.0707], ["N", 0.3333, 0.1667, 0.0707], ["N", 0.5, 0.5, 0.0707], ["N", 0.6667, 0.8333, 0.0707], ["N", 0.5, 0.0, 0.0707], ["N", 0.6667, 0.3333, 0.0707], ["N", 0.8333, 0.6667, 0.0707], ["N", 0.8333, 0.1667, 0.0707], ["Ga", 0.0, 0.5, 0.1134], ["Ga", 0.1667, 0.8333, 0.1134], ["Ga", 0.0, 0.0, 0.1134], ["Ga", 0.1667, 0.3333, 0.1134], ["Ga", 0.3333, 0.6667, 0.1134], ["Ga", 0.3333, 0.1667, 0.1134], ["Ga", 0.5, 0.5, 0.1134], ["Ga", 0.6667, 0.8333, 0.1134], ["Ga", 0.5, 0.0, 0.1134], ["Ga", 0.6667, 0.3333, 0.1134], ["Ga", 0.8333, 0.6667, 0.1134], ["Ga", 0.8333, 0.1667, 0.1134], ["N", 0.1667, 0.6667, 0.1274], ["N", 0.3333, 1.0, 0.1274], ["N", 0.1667, 0.1667, 0.1274], ["N", 0.3333, 0.5, 0.1274], ["N", 0.5, 0.8333, 0.1274], ["N", 0.5, 0.3333, 0.1274], ["N", 0.6667, 0.6667, 0.1274], ["N", 0.8333, 1.0, 0.1274], ["N", 0.6667, 0.1667, 0.1274], ["N", 0.8333, 0.5, 0.1274], ["N", 0.0, 0.8333, 0.1274], ["N", 1.0, 0.3333, 0.1274], ["Ga", 0.1667, 0.6667, 0.1701], ["Ga", 0.3333, 1.0, 0.1701], ["Ga", 0.1667, 0.1667, 0.1701], ["Ga", 0.3333, 0.5, 0.1701], ["Ga", 0.5, 0.8333, 0.1701], ["Ga", 0.5, 0.3333, 0.1701], ["Ga", 0.6667, 0.6667, 0.1701], ["Ga", 0.8333, 1.0, 0.1701], ["Ga", 0.6667, 0.1667, 0.1701], ["Ga", 0.8333, 0.5, 0.1701], ["Ga", 0.0, 0.8333, 0.1701], ["Ga", 1.0, 0.3333, 0.1701], ["N", 0.0, 0.5, 0.184], ["N", 0.1667, 0.8333, 0.184], ["N", 0.0, 0.0, 0.184], ["N", 0.1667, 0.3333, 0.184], ["N", 0.3333, 0.6667, 0.184], ["N", 0.3333, 0.1667, 0.184], ["N", 0.5, 0.5, 0.184], ["N", 0.6667, 0.8333, 0.184], ["N", 0.5, 0.0, 0.184], ["N", 0.6667, 0.3333, 0.184], ["N", 0.8333, 0.6667, 0.184], ["N", 0.8333, 0.1667, 0.184], ["Ga", 0.0, 0.5, 0.2268], ["Ga", 0.1667, 0.8333, 0.2268], ["Ga", 0.0, 0.0, 0.2268], ["Ga", 0.1667, 0.3333, 0.2268], ["Ga", 0.3333, 0.6667, 0.2268], ["Ga", 0.3333, 0.1667, 0.2268], ["Ga", 0.5, 0.5, 0.2268], ["Ga", 0.6667, 0.8333, 0.2268], ["Ga", 0.5, 0.0, 0.2268], ["Ga", 0.6667, 0.3333, 0.2268], ["Ga", 0.8333, 0.6667, 0.2268], ["Ga", 0.8333, 0.1667, 0.2268], ["N", 0.1667, 0.6667, 0.2407], ["N", 0.3333, 1.0, 0.2407], ["N", 0.1667, 0.1667, 0.2407], ["N", 0.3333, 0.5, 0.2407], ["N", 0.5, 0.8333, 0.2407], ["N", 0.5, 0.3333, 0.2407], ["N", 0.6667, 0.6667, 0.2407], ["N", 0.8333, 1.0, 0.2407], ["N", 0.6667, 0.1667, 0.2407], ["N", 0.8333, 0.5, 0.2407], ["N", 0.0, 0.8333, 0.2407], ["N", 1.0, 0.3333, 0.2407], ["H", 0.3333, 1.0, 0.263], ["H", 0.1667, 0.1667, 0.263], ["H", 0.3333, 0.5, 0.263], ["H", 0.5, 0.8333, 0.263], ["H", 0.6667, 0.6667, 0.263], ["H", 0.6667, 0.1667, 0.263], ["H", 0.8333, 0.5, 0.263], ["H", 0.0, 0.8333, 0.263], ["H", 1.0, 0.3333, 0.263], ["O", 0.7637, 0.3305, 0.7597], ["N", 0.9902, 0.1288, 0.7593], ["Hf", 0.5535, 0.8436, 0.749], ["O", 0.5603, 0.9557, 0.8505], ["Hf", 0.8492, 0.8307, 0.9357], ["O", 0.6781, 0.871, 0.6532], ["O", 0.5926, 0.8854, 0.7945], ["Hf", 0.6884, 0.7991, 0.8162], ["O", 0.8738, 0.2368, 0.7983], ["O", 0.0177, 0.3294, 0.9057], ["Y", 0.1808, 0.5145, 0.9292], ["N", 0.3941, 0.2584, 0.8326], ["O", 0.5597, 0.8346, 0.9101], ["O", 0.9879, 0.4849, 0.6534], ["Hf", 0.1395, 0.7424, 0.8669], ["O", 0.992, 0.7902, 0.7588], ["O", 0.4964, 0.8623, 0.7068], ["O", 0.3471, 0.7839, 0.7621], ["N", 0.8339, 0.658, 0.9584], ["Hf", 0.3512, 0.1346, 0.7944], ["Hf", 0.5123, 0.5614, 0.8806], ["O", 0.5091, 0.0967, 0.8097], ["O", 0.6602, 0.3171, 0.9582], ["Y", 0.2765, 0.9835, 0.9279], ["Hf", 0.8639, 0.2235, 0.7513], ["O", 0.9654, 0.6156, 0.8011], ["Hf", 0.3651, 0.4089, 0.816], ["O", 0.3433, 0.6611, 0.9615], ["O", 0.3181, 0.0004, 0.6996], ["Hf", 0.8355, 0.8563, 0.6718], ["O", 0.3784, 0.5238, 0.8498], ["O", 0.6897, 0.8232, 0.9624], ["O", 0.6973, 0.0451, 0.7442], ["N", 0.3774, 0.3419, 0.7707], ["Hf", 0.2335, 0.5825, 0.736], ["O", 0.3247, 0.1664, 0.9578], ["O", 0.1534, 0.8219, 0.9612], ["Hf", 0.9969, 0.3295, 0.6723], ["O", 0.002, 0.5021, 0.8598], ["N", 0.169, 0.6894, 0.7106], ["Hf", 0.3305, 0.3558, 0.68], ["O", 0.4368, 0.6264, 0.7429], ["O", 0.3199, 0.1786, 0.6532], ["N", 0.3711, 0.5245, 0.912], ["Hf", 0.401, 0.184, 0.8745], ["O", 0.4656, 0.3108, 0.7038], ["Hf", 0.6288, 0.139, 0.938], ["N", 0.236, 0.1642, 0.8992], ["O", 0.3234, 0.6796, 0.6523], ["Hf", 0.5876, 0.2774, 0.7356], ["O", 0.9555, 0.321, 0.7135], ["Y", 0.3945, 0.8649, 0.8132], ["Y", 0.9072, 0.5579, 0.7575], ["Hf", 0.8675, 0.3593, 0.8854], ["O", 0.0122, 0.83, 0.9126], ["O", 0.6781, 0.6689, 0.9137], ["O", 0.702, 0.777, 0.749], ["Hf", 0.9513, 0.1602, 0.9316], ["O", 0.4433, 0.1143, 0.7567], ["O", 0.8375, 0.4854, 0.9118], ["Hf", 0.3374, 0.3245, 0.9299], ["O", 0.0236, 0.5157, 0.9605], ["N", 0.5063, 0.4867, 0.9583], ["O", 0.1744, 0.1655, 0.7026], ["Hf", 0.6924, 0.946, 0.8786], ["N", 0.1609, 0.8337, 0.6546], ["O", 0.465, 0.4883, 0.6531], ["N", 0.9832, 0.8563, 0.7029], ["O", 0.0004, 0.9981, 0.6502], ["Hf", 0.5489, 0.5462, 0.7603], ["O", 0.8844, 0.9886, 0.9037], ["Hf", 0.0013, 0.6604, 0.9378], ["O", 0.8754, 0.8821, 0.7952], ["Y", 0.9895, 0.6615, 0.6783], ["O", 0.1478, 0.3266, 0.813], ["O", 0.4947, 0.1259, 0.9084], ["O", 0.9945, 0.7809, 0.8483], ["O", 0.1513, 0.3117, 0.9541], ["O", 0.6875, 0.5006, 0.7426], ["Hf", 0.1571, 0.0009, 0.6782], ["O", 0.4784, 0.9906, 0.9603], ["Hf", 0.1963, 0.2331, 0.7439], ["O", 0.2342, 0.9141, 0.7962], ["Hf", 0.5105, 0.6842, 0.9402], ["N", 0.5048, 0.0068, 0.656], ["O", 0.8158, 0.1596, 0.9603], ["Hf", 0.9067, 0.9117, 0.7418], ["N", 0.8289, 0.0357, 0.8387], ["Y", 0.0615, 0.9865, 0.8718], ["O", 0.8102, 0.9653, 0.7046], ["O", 0.2242, 0.691, 0.834], ["Hf", 0.0268, 0.8271, 0.8047], ["Hf", 0.3302, 0.8245, 0.677], ["O", 0.7312, 0.2664, 0.8535], ["O", 0.151, 0.6786, 0.9079], ["Hf", 0.6617, 0.4838, 0.9335], ["Hf", 0.6658, 0.0265, 0.6863], ["O", 0.1607, 0.329, 0.6533], ["O", 0.11, 0.0439, 0.822], ["N", 0.5159, 0.3876, 0.8988], ["N", 0.644, 0.1907, 0.7034], ["Y", 0.0611, 0.4828, 0.8154], ["O", 0.6593, 0.758, 0.8595], ["N", 0.5667, 0.5968, 0.8022], ["O", 0.2459, 0.4207, 0.7139], ["N", 0.2619, 0.9539, 0.8729], ["Hf", 0.6959, 0.1259, 0.8246], ["Hf", 0.9865, 0.1211, 0.8075], ["O", 0.0771, 0.4875, 0.7643], ["O", 0.9766, 0.0129, 0.9585], ["O", 0.8279, 0.6846, 0.653], ["O", 0.6494, 0.3365, 0.6496], ["Y", 0.2395, 0.9006, 0.7429], ["Hf", 0.5095, 0.1893, 0.6729], ["O", 0.7603, 0.1393, 0.9051], ["O", 0.1891, 0.0624, 0.759], ["O", 0.8331, 0.167, 0.6549]]}, "structure_after_r2scan": {"lattice_angstrom": [[9.567, 5.524, 0.0], [-9.567, 5.524, 0.0], [0.0, 0.0, 45.815]], "sites_fractional": [["Ga", 0.9993, 0.5021, 0.6117], ["Ga", 0.166, 0.8338, 0.6139], ["Ga", 0.0003, 0.0014, 0.6098], ["Ga", 0.1701, 0.3358, 0.6119], ["Ga", 0.3317, 0.6672, 0.613], ["Ga", 0.334, 0.1704, 0.6113], ["Ga", 0.4986, 0.5014, 0.6137], ["Ga", 0.6627, 0.8362, 0.6129], ["Ga", 0.5012, 0.0005, 0.6142], ["Ga", 0.6659, 0.3357, 0.6104], ["Ga", 0.8308, 0.6682, 0.6125], ["Ga", 0.8297, 0.1644, 0.6122], ["N", 0.165, 0.6673, 0.5984], ["N", 0.334, 0.0021, 0.5991], ["N", 0.167, 0.1691, 0.598], ["N", 0.3326, 0.502, 0.5984], ["N", 0.4981, 0.8343, 0.5984], ["N", 0.498, 0.3365, 0.5975], ["N", 0.6643, 0.6689, 0.5993], ["N", 0.8324, 0.0009, 0.598], ["N", 0.6668, 0.1667, 0.5981], ["N", 0.8343, 0.5039, 0.5983], ["N", 0.9995, 0.8334, 0.598], ["N", 0.9995, 0.3331, 0.5995], ["Ga", 0.167, 0.6673, 0.556], ["Ga", 0.3337, 0.9999, 0.5564], ["Ga", 0.1673, 0.1674, 0.5553], ["Ga", 0.3338, 0.5009, 0.556], ["Ga", 0.4998, 0.8337, 0.5561], ["Ga", 0.4994, 0.3341, 0.5555], ["Ga", 0.6661, 0.6669, 0.5564], ["Ga", 0.8326, 0.9999, 0.5556], ["Ga", 0.6661, 0.1658, 0.5558], ["Ga", 0.8338, 0.5011, 0.5557], ["Ga", 0.0004, 0.8326, 0.5558], ["Ga", 1.0, 0.3332, 0.5561], ["N", 0.0, 0.5, 0.5418], ["N", 0.1667, 0.8333, 0.5418], ["N", 0.0, 0.0, 0.5418], ["N", 0.1667, 0.3333, 0.5418], ["N", 0.3333, 0.6667, 0.5418], ["N", 0.3333, 0.1667, 0.5418], ["N", 0.5, 0.5, 0.5418], ["N", 0.6667, 0.8333, 0.5418], ["N", 0.5, 0.0, 0.5418], ["N", 0.6667, 0.3333, 0.5418], ["N", 0.8333, 0.6667, 0.5418], ["N", 0.8333, 0.1667, 0.5418], ["Ga", 0.0, 0.5, 0.499], ["Ga", 0.1667, 0.8333, 0.499], ["Ga", 0.0, 0.0, 0.499], ["Ga", 0.1667, 0.3333, 0.499], ["Ga", 0.3333, 0.6667, 0.499], ["Ga", 0.3333, 0.1667, 0.499], ["Ga", 0.5, 0.5, 0.499], ["Ga", 0.6667, 0.8333, 0.499], ["Ga", 0.5, 0.0, 0.499], ["Ga", 0.6667, 0.3333, 0.499], ["Ga", 0.8333, 0.6667, 0.499], ["Ga", 0.8333, 0.1667, 0.499], ["N", 0.1667, 0.6667, 0.4851], ["N", 0.3333, 1.0, 0.4851], ["N", 0.1667, 0.1667, 0.4851], ["N", 0.3333, 0.5, 0.4851], ["N", 0.5, 0.8333, 0.4851], ["N", 0.5, 0.3333, 0.4851], ["N", 0.6667, 0.6667, 0.4851], ["N", 0.8333, 1.0, 0.4851], ["N", 0.6667, 0.1667, 0.4851], ["N", 0.8333, 0.5, 0.4851], ["N", 0.0, 0.8333, 0.4851], ["N", 1.0, 0.3333, 0.4851], ["Ga", 0.1667, 0.6667, 0.4424], ["Ga", 0.3333, 1.0, 0.4424], ["Ga", 0.1667, 0.1667, 0.4424], ["Ga", 0.3333, 0.5, 0.4424], ["Ga", 0.5, 0.8333, 0.4424], ["Ga", 0.5, 0.3333, 0.4424], ["Ga", 0.6667, 0.6667, 0.4424], ["Ga", 0.8333, 1.0, 0.4424], ["Ga", 0.6667, 0.1667, 0.4424], ["Ga", 0.8333, 0.5, 0.4424], ["Ga", 0.0, 0.8333, 0.4424], ["Ga", 1.0, 0.3333, 0.4424], ["N", 0.0, 0.5, 0.4284], ["N", 0.1667, 0.8333, 0.4284], ["N", 0.0, 0.0, 0.4284], ["N", 0.1667, 0.3333, 0.4284], ["N", 0.3333, 0.6667, 0.4284], ["N", 0.3333, 0.1667, 0.4284], ["N", 0.5, 0.5, 0.4284], ["N", 0.6667, 0.8333, 0.4284], ["N", 0.5, 0.0, 0.4284], ["N", 0.6667, 0.3333, 0.4284], ["N", 0.8333, 0.6667, 0.4284], ["N", 0.8333, 0.1667, 0.4284], ["Ga", 0.0, 0.5, 0.3857], ["Ga", 0.1667, 0.8333, 0.3857], ["Ga", 0.0, 0.0, 0.3857], ["Ga", 0.1667, 0.3333, 0.3857], ["Ga", 0.3333, 0.6667, 0.3857], ["Ga", 0.3333, 0.1667, 0.3857], ["Ga", 0.5, 0.5, 0.3857], ["Ga", 0.6667, 0.8333, 0.3857], ["Ga", 0.5, 0.0, 0.3857], ["Ga", 0.6667, 0.3333, 0.3857], ["Ga", 0.8333, 0.6667, 0.3857], ["Ga", 0.8333, 0.1667, 0.3857], ["N", 0.1667, 0.6667, 0.3717], ["N", 0.3333, 1.0, 0.3717], ["N", 0.1667, 0.1667, 0.3717], ["N", 0.3333, 0.5, 0.3717], ["N", 0.5, 0.8333, 0.3717], ["N", 0.5, 0.3333, 0.3717], ["N", 0.6667, 0.6667, 0.3717], ["N", 0.8333, 1.0, 0.3717], ["N", 0.6667, 0.1667, 0.3717], ["N", 0.8333, 0.5, 0.3717], ["N", 0.0, 0.8333, 0.3717], ["N", 1.0, 0.3333, 0.3717], ["H", 0.3333, 1.0, 0.3494], ["H", 0.1667, 0.1667, 0.3494], ["H", 0.3333, 0.5, 0.3494], ["H", 0.5, 0.8333, 0.3494], ["H", 0.6667, 0.6667, 0.3494], ["H", 0.6667, 0.1667, 0.3494], ["H", 0.8333, 0.5, 0.3494], ["H", 0.0, 0.8333, 0.3494], ["H", 1.0, 0.3333, 0.3494], ["Ga", 0.0026, 0.4998, 0.0009], ["Ga", 0.1664, 0.8322, 0.0012], ["Ga", 0.0002, 0.0018, 0.9997], ["Ga", 0.1664, 0.3293, 0.9975], ["Ga", 0.3331, 0.6645, 0.0015], ["Ga", 0.3346, 0.1662, 0.9982], ["Ga", 0.5021, 0.4958, 0.9989], ["Ga", 0.6717, 0.8332, 0.0017], ["Ga", 0.4957, 0.9945, 0.0004], ["Ga", 0.6663, 0.3317, 0.0004], ["Ga", 0.8325, 0.6641, 0.9999], ["Ga", 0.8325, 0.1654, 0.0017], ["N", 0.1684, 0.6667, 0.0151], ["N", 0.3328, 0.0001, 0.0139], ["N", 0.1679, 0.1663, 0.013], ["N", 0.3317, 0.4943, 0.0132], ["N", 0.5023, 0.8321, 0.0141], ["N", 0.5, 0.3295, 0.014], ["N", 0.6667, 0.6638, 0.0147], ["N", 0.835, 0.0011, 0.0149], ["N", 0.6643, 0.1637, 0.0139], ["N", 0.8339, 0.4971, 0.014], ["N", 0.999, 0.8344, 0.0139], ["N", 0.0024, 0.3318, 0.0134], ["Ga", 0.167, 0.667, 0.0571], ["Ga", 0.3333, 0.0007, 0.0565], ["Ga", 0.1672, 0.1671, 0.0559], ["Ga", 0.333, 0.4983, 0.056], ["Ga", 0.5005, 0.8335, 0.0568], ["Ga", 0.4997, 0.3328, 0.0564], ["Ga", 0.6665, 0.6656, 0.0567], ["Ga", 0.8338, 0.0, 0.0571], ["Ga", 0.6661, 0.1664, 0.0567], ["Ga", 0.8333, 0.4998, 0.0566], ["Ga", 0.9995, 0.8337, 0.0564], ["Ga", 0.0014, 0.3335, 0.0564], ["N", 0.0, 0.5, 0.0707], ["N", 0.1667, 0.8333, 0.0707], ["N", 0.0, 0.0, 0.0707], ["N", 0.1667, 0.3333, 0.0707], ["N", 0.3333, 0.6667, 0.0707], ["N", 0.3333, 0.1667, 0.0707], ["N", 0.5, 0.5, 0.0707], ["N", 0.6667, 0.8333, 0.0707], ["N", 0.5, 0.0, 0.0707], ["N", 0.6667, 0.3333, 0.0707], ["N", 0.8333, 0.6667, 0.0707], ["N", 0.8333, 0.1667, 0.0707], ["Ga", 0.0, 0.5, 0.1134], ["Ga", 0.1667, 0.8333, 0.1134], ["Ga", 0.0, 0.0, 0.1134], ["Ga", 0.1667, 0.3333, 0.1134], ["Ga", 0.3333, 0.6667, 0.1134], ["Ga", 0.3333, 0.1667, 0.1134], ["Ga", 0.5, 0.5, 0.1134], ["Ga", 0.6667, 0.8333, 0.1134], ["Ga", 0.5, 0.0, 0.1134], ["Ga", 0.6667, 0.3333, 0.1134], ["Ga", 0.8333, 0.6667, 0.1134], ["Ga", 0.8333, 0.1667, 0.1134], ["N", 0.1667, 0.6667, 0.1274], ["N", 0.3333, 1.0, 0.1274], ["N", 0.1667, 0.1667, 0.1274], ["N", 0.3333, 0.5, 0.1274], ["N", 0.5, 0.8333, 0.1274], ["N", 0.5, 0.3333, 0.1274], ["N", 0.6667, 0.6667, 0.1274], ["N", 0.8333, 1.0, 0.1274], ["N", 0.6667, 0.1667, 0.1274], ["N", 0.8333, 0.5, 0.1274], ["N", 0.0, 0.8333, 0.1274], ["N", 1.0, 0.3333, 0.1274], ["Ga", 0.1667, 0.6667, 0.1701], ["Ga", 0.3333, 1.0, 0.1701], ["Ga", 0.1667, 0.1667, 0.1701], ["Ga", 0.3333, 0.5, 0.1701], ["Ga", 0.5, 0.8333, 0.1701], ["Ga", 0.5, 0.3333, 0.1701], ["Ga", 0.6667, 0.6667, 0.1701], ["Ga", 0.8333, 1.0, 0.1701], ["Ga", 0.6667, 0.1667, 0.1701], ["Ga", 0.8333, 0.5, 0.1701], ["Ga", 0.0, 0.8333, 0.1701], ["Ga", 1.0, 0.3333, 0.1701], ["N", 0.0, 0.5, 0.184], ["N", 0.1667, 0.8333, 0.184], ["N", 0.0, 0.0, 0.184], ["N", 0.1667, 0.3333, 0.184], ["N", 0.3333, 0.6667, 0.184], ["N", 0.3333, 0.1667, 0.184], ["N", 0.5, 0.5, 0.184], ["N", 0.6667, 0.8333, 0.184], ["N", 0.5, 0.0, 0.184], ["N", 0.6667, 0.3333, 0.184], ["N", 0.8333, 0.6667, 0.184], ["N", 0.8333, 0.1667, 0.184], ["Ga", 0.0, 0.5, 0.2268], ["Ga", 0.1667, 0.8333, 0.2268], ["Ga", 0.0, 0.0, 0.2268], ["Ga", 0.1667, 0.3333, 0.2268], ["Ga", 0.3333, 0.6667, 0.2268], ["Ga", 0.3333, 0.1667, 0.2268], ["Ga", 0.5, 0.5, 0.2268], ["Ga", 0.6667, 0.8333, 0.2268], ["Ga", 0.5, 0.0, 0.2268], ["Ga", 0.6667, 0.3333, 0.2268], ["Ga", 0.8333, 0.6667, 0.2268], ["Ga", 0.8333, 0.1667, 0.2268], ["N", 0.1667, 0.6667, 0.2407], ["N", 0.3333, 1.0, 0.2407], ["N", 0.1667, 0.1667, 0.2407], ["N", 0.3333, 0.5, 0.2407], ["N", 0.5, 0.8333, 0.2407], ["N", 0.5, 0.3333, 0.2407], ["N", 0.6667, 0.6667, 0.2407], ["N", 0.8333, 1.0, 0.2407], ["N", 0.6667, 0.1667, 0.2407], ["N", 0.8333, 0.5, 0.2407], ["N", 0.0, 0.8333, 0.2407], ["N", 1.0, 0.3333, 0.2407], ["H", 0.3333, 1.0, 0.263], ["H", 0.1667, 0.1667, 0.263], ["H", 0.3333, 0.5, 0.263], ["H", 0.5, 0.8333, 0.263], ["H", 0.6667, 0.6667, 0.263], ["H", 0.6667, 0.1667, 0.263], ["H", 0.8333, 0.5, 0.263], ["H", 0.0, 0.8333, 0.263], ["H", 1.0, 0.3333, 0.263], ["O", 0.787, 0.3409, 0.7584], ["N", 0.0089, 0.1331, 0.7598], ["Hf", 0.5702, 0.8491, 0.7495], ["O", 0.575, 0.9618, 0.8502], ["Hf", 0.8542, 0.8307, 0.9356], ["O", 0.6841, 0.8698, 0.653], ["O", 0.6017, 0.8737, 0.7952], ["Hf", 0.7066, 0.793, 0.8146], ["O", 0.8961, 0.2476, 0.7991], ["O", 0.0209, 0.3266, 0.9058], ["Y", 0.1821, 0.5116, 0.9294], ["N", 0.4119, 0.2605, 0.8319], ["O", 0.5571, 0.7924, 0.9029], ["O", 0.9906, 0.4869, 0.6533], ["Hf", 0.1538, 0.7458, 0.8669], ["O", 0.0151, 0.8015, 0.7589], ["O", 0.5046, 0.8661, 0.7074], ["O", 0.3623, 0.7884, 0.7623], ["N", 0.8412, 0.6606, 0.9587], ["Hf", 0.3805, 0.144, 0.7932], ["Hf", 0.5218, 0.5805, 0.881], ["O", 0.5325, 0.1017, 0.808], ["O", 0.6646, 0.3217, 0.9589], ["Y", 0.2852, 0.9866, 0.9274], ["Hf", 0.885, 0.2299, 0.7521], ["O", 0.9941, 0.6252, 0.8001], ["Hf", 0.3904, 0.415, 0.8155], ["O", 0.3479, 0.6619, 0.9615], ["O", 0.3261, 0.0024, 0.6992], ["Hf", 0.8401, 0.8547, 0.6728], ["O", 0.4026, 0.5418, 0.8471], ["O", 0.6901, 0.8276, 0.9612], ["O", 0.7145, 0.052, 0.7479], ["N", 0.4029, 0.3488, 0.7705], ["Hf", 0.2529, 0.5903, 0.7365], ["O", 0.3292, 0.1691, 0.9578], ["O", 0.1615, 0.8248, 0.9613], ["Hf", 0.0006, 0.3301, 0.6715], ["O", 0.0146, 0.5011, 0.8595], ["N", 0.1757, 0.6913, 0.712], ["Hf", 0.3405, 0.3581, 0.6806], ["O", 0.4547, 0.6314, 0.7446], ["O", 0.3244, 0.1779, 0.6531], ["N", 0.3684, 0.5192, 0.912], ["Hf", 0.4099, 0.1893, 0.8743], ["O", 0.4793, 0.3152, 0.7035], ["Hf", 0.6379, 0.1472, 0.9381], ["N", 0.2414, 0.1649, 0.8988], ["O", 0.3265, 0.6792, 0.6524], ["Hf", 0.6107, 0.2864, 0.7346], ["O", 0.968, 0.3166, 0.7127], ["Y", 0.4127, 0.8691, 0.8137], ["Y", 0.9338, 0.5687, 0.7566], ["Hf", 0.8773, 0.3623, 0.8848], ["O", 0.0187, 0.8323, 0.9134], ["O", 0.691, 0.6677, 0.9137], ["O", 0.7182, 0.7809, 0.7495], ["Hf", 0.9526, 0.1582, 0.9318], ["O", 0.4675, 0.1217, 0.7551], ["O", 0.8443, 0.4836, 0.9121], ["Hf", 0.3412, 0.3251, 0.9286], ["O", 0.0285, 0.519, 0.9611], ["N", 0.5136, 0.4926, 0.9581], ["O", 0.1872, 0.1685, 0.7035], ["Hf", 0.7059, 0.9447, 0.877], ["N", 0.1652, 0.8331, 0.6552], ["O", 0.4703, 0.4887, 0.653], ["N", 0.9899, 0.8586, 0.7029], ["O", 0.0039, 0.9973, 0.6507], ["Hf", 0.5726, 0.5514, 0.759], ["O", 0.8911, 0.988, 0.9039], ["Hf", 0.0091, 0.664, 0.9378], ["O", 0.8962, 0.8903, 0.7943], ["Y", 0.9932, 0.6617, 0.6795], ["O", 0.1716, 0.3319, 0.812], ["O", 0.5056, 0.1366, 0.9087], ["O", 0.0091, 0.7815, 0.8481], ["O", 0.1521, 0.3115, 0.9548], ["O", 0.7144, 0.5123, 0.74], ["Hf", 0.1627, 0.003, 0.6786], ["O", 0.4878, 0.9949, 0.9597], ["Hf", 0.2158, 0.2403, 0.7448], ["O", 0.2561, 0.9249, 0.7967], ["Hf", 0.5112, 0.6765, 0.9404], ["N", 0.509, 0.0047, 0.6558], ["O", 0.8215, 0.1646, 0.9609], ["Hf", 0.9213, 0.9174, 0.7426], ["N", 0.8467, 0.0451, 0.8397], ["Y", 0.0671, 0.9843, 0.8722], ["O", 0.8126, 0.9649, 0.705], ["O", 0.2411, 0.697, 0.8346], ["Hf", 0.049, 0.8363, 0.8048], ["Hf", 0.3362, 0.8247, 0.6773], ["O", 0.74, 0.2681, 0.8537], ["O", 0.1572, 0.6787, 0.9082], ["Hf", 0.6678, 0.4852, 0.9326], ["Hf", 0.6728, 0.0255, 0.6853], ["O", 0.1659, 0.3302, 0.6537], ["O", 0.1186, 0.0435, 0.8242], ["N", 0.5199, 0.394, 0.8984], ["N", 0.6554, 0.1911, 0.7023], ["Y", 0.0828, 0.4878, 0.8153], ["O", 0.6859, 0.7629, 0.8576], ["N", 0.5977, 0.5936, 0.8014], ["O", 0.2665, 0.4277, 0.7147], ["N", 0.2731, 0.9561, 0.8741], ["Hf", 0.7159, 0.1329, 0.8245], ["Hf", 0.0063, 0.1278, 0.8081], ["O", 0.096, 0.487, 0.7638], ["O", 0.9778, 0.0129, 0.9592], ["O", 0.833, 0.6843, 0.6533], ["O", 0.6498, 0.3333, 0.6491], ["Y", 0.259, 0.908, 0.7432], ["Hf", 0.5137, 0.1871, 0.6732], ["O", 0.7622, 0.1311, 0.906], ["O", 0.2144, 0.0734, 0.7597], ["O", 0.8388, 0.167, 0.654]]}, "definitions": "The barrier for holes is the channel's valence edge less the insulator's, and that for electrons is the insulator's conduction edge less the channel's. By our own rule, the glass's valence edge passes over one filled level for every 20 anions, which in oxides usually puts it 0.2 to 0.7 eV under the highest, and with nitrogen can put it further. Its conduction edge passes over up to as many empty levels that are spread over fewer than ten atoms.", "run_times": ["r²SCAN and HSE06 on the channel's crystal (4 atoms): 11 s on 16 vCPUs (Intel Xeon).", "melt, quench and vibrations of the glass with PET-MAD, 6 runs (101 atoms): 1,137 to 1,659 s each on 4 vCPUs (AMD EPYC, Intel Xeon).", "r²SCAN relaxation of the glass in the DFT code, 6 runs (101 atoms): 248 to 1,466 s each on 16 vCPUs (Intel Xeon).", "levels of the glass in the DFT code, once with HSE06 and twice with dielectric-dependent PBE0, 6 runs (101 atoms): 626 to 1,851 s each on 16 vCPUs (Intel Xeon).", "melt and quench of the insulator on the channel with PET-MAD, 10 runs (285 atoms): 1,179 to 1,441 s each on 16 vCPUs (AMD EPYC, Intel Xeon).", "r²SCAN relaxation of the stack in the DFT code, 10 runs (375 atoms): 516 to 1,378 s each on 16 vCPUs (Intel Xeon)."]}